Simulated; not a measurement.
{"formula": "HgSe", "space_group": "F-43m", "property": "barrier to an atom's migration", "of": {"atom": "Se", "mechanism": "interstitial", "path": "the easiest that leads in all three directions"}, "method": {"name": "r²SCAN+rVV10 in a supercell, on paths from nudged elastic bands in the learned potential PET-MAD", "program": "The DFT code, with UPET 0.3.1 and ASE 3.30 for the paths", "known_error": "For self-interstitials in our tests, plain r²SCAN was within 0.06 eV of the measured barrier in four pure metals, and 0.8 eV above it in platinum."}, "notes": ["The barrier is the least energy, above the lowest form of one isolated interstitial, at which the hops that were found join into one network in three directions. The energy to make the interstitial, its binding to other defects, and zero-point motion are left out.", "The potential's own figures, the hops' lengths and the size corrections come from structures that the learned potential PET-MAD relaxed and DFT didn't. The potential was trained on r²SCAN.", "Each energy has its own size correction, for the strain between the defect and its periodic copies, which the potential finds in a cell of 324 atoms.", "The limiting hop is that of DFT's path, and needn't be the one that sets the potential's own barrier.", "The search follows a limited number of forms and hops, and can miss a lower path.", "Fixed settings of the search for hops, unless a run says otherwise: BFGS relaxes the defect's forms to 0.015 eV/Å or for 150 steps, whichever comes first. Each hop is first relaxed halfway along, in up to 5 of the roomiest ways past the atoms in between. Only hops that may bear on a barrier, and a few more, get a band, by one of those ways. Another way gets one only if its middle lies below that band's top, so a lower way can be missed. A band starts with 5 to 9 images between its ends, and has springs of 1 eV/Å² and the improved tangent. FIRE moves it to 0.3 eV/Å or for 25 steps, and then, with its top image climbing and looser limits for the others, to 0.04 eV/Å or for 80 steps. A band that passes a resting place is split there. A top image that hasn't settled is then moved on its own, by BFGS. A hop is given up if its ends relax to other places, if over 0.12 eV/Å is left on its top image, or if an atom jumps over 2.2 Å between images. In a larger cell BFGS relaxes each form and saddle to 0.01 eV/Å or for 110 steps, with a saddle kept from moving along its unstable mode, or along its band if none is found. It counts as lost there if its fastest atom's distance to one of its 4 nearest neighbours changes by over 0.3 Å. Any band still running 120 minutes into the search is stopped, and so is any relaxation at 180 minutes.", "Fixed settings of the denser bands in PET-MAD: up to 12 hops that still have no saddle, and may decide the easiest path or the barrier that was asked for, get such bands from two starts, and keep the lower. Those have 7 to 35 images between their ends, whatever number the run has set, and springs of 5 eV/Å². FIRE moves them whole for up to 250 steps, and only then do their top images climb, by BFGS. They are given up 220 minutes into the search, and in this potential the search's other two limits on time are 180 minutes longer than usual.", "Fixed settings of DFT's correction of a hop: it takes up to 10 quasi-Newton steps, which start from the potential's force constants and move no atom over 0.2 Å. They end once the next is predicted to change the energy by under 0.02 eV, or 0.06 after the last that is allowed, and that change is added. A saddle whose first forces reach 0.15 eV/Å (rms) is also tested by a step off it, if any step is left.", "The values leave out spin–orbit coupling.", "The remaining notes are on the crystal's structure and ground state.", "A real form can lie above another if it is made at high pressure or temperature. DFT can also misrank two forms, as r²SCAN puts rutile above anatase, and hcp Co above bcc."], "caution": "Some of these results are doubtful; see the notes after them.", "structure": {"cell": {"a": 6.145}, "sites": [["Hg", "4a", 0, 0, 0], ["Se", "4c", 0.25, 0.25, 0.25]], "relaxed_in": "r²SCAN+rVV10", "starting_structure": "a measured one from the Crystallography Open Database"}, "values": {"barrier_in_all_three_directions_eV": 0.09, "hops_calculated_in_DFT": [{"between": "two like forms of the interstitial", "atoms_move_by_Å": [1.06, 1.06], "saddle_above_the_lowest_form_eV": 0.06}, {"between": "two like forms of the interstitial", "length_Å": 1.44, "direction": "along ⟨110⟩", "saddle_above_the_lowest_form_eV": 0.08}, {"between": "two like forms of the interstitial", "atoms_move_by_Å": [1.26, 1.03, 1.03], "saddle_above_the_lowest_form_eV": 0.09}], "neighbours_of_the_atom_that_moves_farthest": {"at_the_limiting_saddle": "1 Hg at 2.43 Å and 2 Se at 2.57 to 2.68 Å", "nearest_other_atom_there": "Se at 3.38 Å"}, "size_correction_in_the_barrier_eV": -0.04, "by_the_learned_potential_alone": {"barrier_in_all_three_directions_eV": 0.08, "energies_along_the_limiting_hop_without_size_correction_eV": [0.0, 0.02, 0.05, 0.09, 0.08, 0.04, 0.0], "limiting_hop_bows_by_Å": 0.0}}, "ground_state": {"method": "r²SCAN+rVV10", "program": "dft", "energy_above_hull_meV_per_atom": 24, "magnetic_order": "none"}, "notes_on_the_results": {"notes": ["The supercell has 54 atoms and repeats every 13.0 Å, with the crystal's lattice held. The interstitial is neutral, since the crystal comes out as a metal. If the real one has a gap, its interstitial may be charged, and have another barrier.", "As the potential relaxes it, without DFT, the interstitial is a pair of Se atoms 2.38 Å apart, in place of one on a site of Se (1 atom of Hg has moved 1.1 Å).", "For the lowest interstitial and 1 of the other saddles, DFT's energy is that of a structure which the potential relaxed and DFT didn't, since DFT's forces on it were already small.", "On the potential's interstitial and saddle, r²SCAN+rVV10 found forces of 0.05 eV/Å (rms). Relaxing the saddle in r²SCAN+rVV10 moved atoms by up to 0.07 Å. That took 1 step for the saddle.", "Of 23 candidate hops, the potential has a finished band for 7. The search dropped 7 of the 23 beforehand, for lying over about 5 eV halfway or for sliding to another resting place. With no correction for the cell's size, it has the limiting hop's top at 0.09 eV. The lowest hop that this calculation left to the potential is one in which the interstitial only turns in place, 2 atoms moving by 1.64 and 1.64 Å, with its top at 0.15 eV. Those with no finished band include one in which 2 atoms move, by 2.32 and 0.85 Å, whose roughly relaxed middle lies at 0.22 eV.", "The easiest path takes 0.09 eV, by a calculation that rests partly on structures which only the potential relaxed.", "To the potential this lattice is squeezed, with a mean pressure of 1.3 GPa, which can shift its own values.", "In the supercell the potential has 0.09 eV for the saddle that limits its own easiest path, and on the same structures, with no atom moved, a second potential, PET-OMat, has 0.07 eV.", "The remaining notes are on the crystal's structure and ground state.", "The crystal lies 24 meV per atom above another structure of this formula, one from the Materials Project in space group P3_221.", "The ground state's bands, in r²SCAN+rVV10, touch or overlap only slightly, and that functional can close a real gap."]}, "run_times": {"this_property": ["The learned potential PET-MAD, relaxations and nudged elastic bands for an interstitial's hops, then single points of the smaller cell in PET-OMat (55 atoms, at least 7 paths, minima and saddles relaxed again with 325 atoms): 16 min on 16 vCPUs (Intel Xeon).", "The learned potential PET-MAD, finite-difference Hessian to precondition DFT's steps, 4 runs (55 atoms): 50 to 57 s each on 4 vCPUs (AMD EPYC), summing to 3.5 min.", "r²SCAN+rVV10 single point, 6 runs (55 atoms, 4×4×4 k-mesh): 3.0 to 8.8 min each on 16 vCPUs, summing to 38 min.", "Together these used 15 vCPU-hours."]}}